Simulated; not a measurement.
{"formula": "Ca2BiTaO6", "space_group": "P2_1/m", "property": "refractive index and optical absorption", "method": {"name": "r²SCAN with spin–orbit coupling, by independent particles, with the shift that would give HSE06's gap without the coupling, and without excitons, local fields or phonons", "program": "dft", "known_error": "In our tests it missed 15 measured gaps of compounds of Tl, Pb or Bi by 0.4 eV on average, mostly too low, and eight refractive indices were 4% too high."}, "notes": ["Each transition is smeared by 0.1 eV, which limits how well an onset is placed.", "The onsets share the error of HSE06's gap. In our tests on 25 oxides of early transition metals to which it gave 2 to 4 eV, HSE06 missed the measured gap, mostly an edge of absorption, by 0.4 eV on average, and was usually too wide.", "The remaining notes are on the crystal's structure and ground state.", "With spin–orbit coupling a gap in r²SCAN is usually too narrow, so it needn't be nearer the real one than the gap without."], "structure": {"cell": {"a": 5.725, "b": 8.021, "c": 5.937, "beta": 90.98}, "sites": [["Ca", "2e", -0.0005, 0.25, 0.5546], ["Ca", "2e", 0.5105, 0.25, 0.0554], ["Bi", "2a", 0, 0, 0], ["Ta", "2d", 0.5, 0, 0.5], ["O", "2e", 0.1458, 0.25, 0.9225], ["O", "2e", 0.3986, 0.25, 0.4542], ["O", "4f", 0.211, 0.5579, 0.6606], ["O", "4f", 0.344, 0.5566, 0.2117]], "relaxed_in": "r²SCAN", "starting_structure": "a calculated one from the Alexandria database"}, "values": {"refractive_index_at_long_wavelengths": 2.26, "electronic_permittivity": 5.11, "refractive_index_at_589_nm": 2.41, "refractive_index_at_589_nm_by_polarisation": {"along b": 2.36, "at 29° from a": 2.41, "at 30° from c": 2.46}, "birefringence_at_long_wavelengths": 0.085, "birefringence_at_589_nm": 0.104, "abbe_number": null, "onset_of_direct_absorption_at_1_per_μm_eV": 2.43, "onset_above_band_gap_eV": 0.14, "onset_of_direct_absorption_at_10_per_μm_eV": 3.33, "direct_absorption_at_589_nm_per_μm": 0, "efficiency_of_an_ideal_solar_cell_0.5_μm_thick_by_direct_absorption_percent": 12.9}, "ground_state": {"method": "r²SCAN", "program": "dft", "energy_above_hull_meV_per_atom": 108, "magnetic_order": "none"}, "notes_on_the_results": {"notes": ["Every transition is moved up by 0.65 eV, which without the coupling would make the least direct gap 2.74 eV, as in HSE06. The coupling narrows r²SCAN's least direct gap by 0.36 eV, to 1.73 eV, which the shift makes 2.38 eV. It narrows r²SCAN's band gap by 0.43 eV, and the same change turns the 2.72 eV in HSE06 into 2.29 eV.", "The polarisations' onsets lie close together: their spread, from where one reaches 1 per μm to where all do, is 0.05 eV.", "Up to 9 eV, the mean ε₂, smoothed by 0.1 eV, has peaks of 2.3 at 3.7 eV and 7.5 at 6.2 eV.", "The mean index rises by 0.1728 from 656 to 486 nm, for an Abbe number of 8.2, which doesn't count, since the crystal absorbs at or near those wavelengths.", "Sunlight (AM1.5G) offers 9.2 mA/cm² above the band gap of 2.29 eV, of which a film 500 nm thick on a mirror, with no reflection at its front, absorbs 7.1 by direct transitions. With only the radiative loss of a perfect absorber with that gap, a film's efficiency would be 12.9%.", "Without the coupling, by the same functional and shift, absorption would reach 1 per μm at 2.88 eV, which is 0.16 eV above its band gap of 2.72 eV; the spread between polarisations would be 0.29 eV; the index at 589 nm would be 2.31; a film's efficiency would be 5.9%.", "The remaining notes are on the crystal's structure and ground state.", "Without spin–orbit coupling, a wide gap in r²SCAN of an oxide of Bi is typically within about 10% of the measured edge of absorption."]}, "run_times": {"this_property": ["r²SCAN single point (20 atoms, 36 k-points): 14 s on 4 vCPUs (Intel Xeon).", "HSE06 single point with band energies (20 atoms, 32 k-points, bands at 1 k-point): 26 s on 16 vCPUs (Intel Xeon).", "r²SCAN+SOC single point with band energies (20 atoms, 36 k-points, with a search for the band edges over many further k-points): 14 s on 16 vCPUs (Intel Xeon).", "r²SCAN+SOC single point with independent-particle optics (20 atoms, 32 k-points, 864-point k-mesh for the optics, 348 bands): 9.0 min on 16 vCPUs (Intel Xeon).", "r²SCAN single point with independent-particle optics (20 atoms, 32 k-points, 864-point k-mesh for the optics, 174 bands): 75 s on 16 vCPUs (Intel Xeon).", "r²SCAN single point with independent-particle optics (20 atoms, 72 k-points, 36-point k-mesh for the optics, 174 bands, k·p interpolation between the k-points): 1.9 min on 4 vCPUs (Intel Xeon).", "Together these used 3.1 vCPU-hours."]}}